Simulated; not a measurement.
{"formula": "Na2ZrBr6", "space_group": "P-31m", "property": "refractive index and optical absorption", "method": {"name": "r²SCAN+rVV10 by independent particles, moved to HSE06's gap, without excitons, local fields, phonons or spin–orbit coupling", "program": "dft", "known_error": "In our tests on 54 crystals with direct gaps over 1.2 eV, it missed the refractive index measured below the gap by 3% on average, while Abbe numbers were about a quarter too high, and absorption near the edge was often only half the measured."}, "notes": ["Local fields would lower the index and the absorption most for light polarised perpendicular to its layers. In our tests on four layered semiconductors, that index less the one within the layers was 0.2 to 0.6 too high, so a large birefringence may be half the real one, and a small one many times too small or of the wrong sign.", "The onsets share the error of HSE06's gap. In our tests on 150 semiconductors to which it gave 1 to 4 eV, HSE06 missed the measured gap by 0.3 eV on average, and was up to about 1 eV too narrow in ionic ones.", "The remaining notes are on the crystal's structure and ground state.", "The gap of a halide in r²SCAN+rVV10 is typically 25 to 35% too narrow, by our tests."], "caution": "Some of these results are doubtful; see the notes after them.", "structure": {"cell": {"a": 7.079, "c": 6.291}, "sites": [["Na", "2c", "1/3", "2/3", 0], ["Zr", "1a", 0, 0, 0], ["Br", "6k", 0.3031, 0, 0.2453]], "relaxed_in": "r²SCAN+rVV10", "starting_structure": "a guess, made by putting other elements into another crystal's structure, and relaxing or resizing it with learned potentials"}, "values": {"refractive_index_at_long_wavelengths": 1.9, "electronic_permittivity": 3.61, "refractive_index_at_589_nm": 1.97, "refractive_index_at_589_nm_by_polarisation": {"across c": 1.97, "along c": 1.98}, "birefringence_at_long_wavelengths": 0.005, "birefringence_at_589_nm": 0.012, "abbe_number": 16, "onset_of_direct_absorption_at_1_per_μm_eV": 3.9, "onset_above_band_gap_eV": 0.05, "onset_of_direct_absorption_at_10_per_μm_eV": 4.12, "direct_absorption_at_589_nm_per_μm": 0, "efficiency_of_an_ideal_solar_cell_0.5_μm_thick_by_direct_absorption_percent": 0.1}, "ground_state": {"method": "r²SCAN+rVV10", "program": "dft", "energy_above_hull_meV_per_atom": 0, "magnetic_order": "none"}, "notes_on_the_results": {"notes": ["Every transition is moved up by 0.75 eV, which makes the least direct gap 3.88 eV, as in HSE06. The band gap in HSE06 is 3.85 eV, and without phonons nothing is absorbed between the two.", "The transition across r²SCAN+rVV10's least direct gap, at Γ, is weak: its Kane energy 2|p|²/m is 0.55 eV, as a mean over polarisations (0.00 across c and 1.7 along c). The first transition at that point whose mean Kane energy is 1 eV or more lies 0.57 eV higher.", "Some polarisation reaches 1 per μm at 3.88 eV, and at 4.06 eV all of them do, a spread of 0.17 eV. By axis, it is first reached at 4.06 eV across c and 3.88 eV along c.", "Up to 11 eV, the mean ε₂, smoothed by 0.1 eV, has peaks of 5.2 at 4.5 eV, 3.7 at 6.7 eV, 4.0 at 7.8 eV and 4.1 at 10.2 eV.", "Spin–orbit coupling, which is left out, narrows the least direct gap by 0.12 eV, and may move the onsets by as much."]}, "run_times": {"this_property": ["HSE06 single point with band energies (9 atoms, 3×3×3 k-mesh, bands at 6 k-points): 17 s on 16 vCPUs (Intel Xeon).", "r²SCAN+rVV10 single point with independent-particle optics (9 atoms, 80 k-points, 90 bands, k·p interpolation between the k-points): 29 s on 4 vCPUs (Intel Xeon).", "r²SCAN+rVV10 single point with independent-particle optics (9 atoms, 80 k-points, 1 k-point for the optics, 26 empty bands): 31 s on 4 vCPUs (Intel Xeon).", "Together these used 8.5 vCPU-minutes."]}}